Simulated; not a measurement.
{"series": "on β-Si₃N₄(0001) with 6.0 NH₂ and 6.0 NH per nm²: first a precursor of Hf binds at N–H and loses NMe₂ as HNMe₂; and in this step NH₃ replaces the grafted group's NMe₂ with NH₂, releasing HNMe₂", "what_changes": "the rest of the precursor", "about": "These values are gathered from the members' own records, and the series may have further members that aren't given here. A pair of members is compared in the methods that have both. The methods disagree on it if two put it in opposite orders, each by more than any stated margin, and it's otherwise too close to tell if one is within that margin. Signs are counted likewise. A percentage is null where the mean size is within the margin. Agreement between methods doesn't show that they're right.", "quantities": [{"quantity": "the barrier from the lowest earlier minimum on the surface to the saddle, in eV", "methods_and_checks": ["Plane-wave PAW DFT on slabs in the DFT code, with no zero-point terms. A learned potential proposed the structures, r²SCAN+rVV10 converged them, and any other method is a single point on those. This sort of step missed our check against measurements. Against 4 measured apparent activation energies, of silanes with silica's OH and of water with Al–CH₃, with zero-point terms added, r²SCAN+rVV10 was off by 0.27 eV on average (31% of their mean size), and too low in 2. On the same structures the error was 0.26 eV (30%) in HSE06-D3(BJ), 0.28 eV (33%) in rev-vdW-DF2, 0.48 eV (56%) in RPBE. Of 5 differences over 0.3 eV between those cases, r²SCAN+rVV10 had the right sign in 3, and was off by 0.45 eV (55%) on average. One reference was measured in supercritical CO₂, and one is our slope through two measured rates. No barrier of a metal precursor, or on a nitride, was checked. As a rough test of energies, one molecule's ligand exchanges in r²SCAN+rVV10 released this share of a whole cycle's measured heat, which includes the film's condensation: 72% for Al₂O₃. RPBE has no dispersion term, so can put a state that dispersion binds, as it does a large adsorbed molecule, far too high. The methods' agreement is therefore also counted without it."], "members": [{"member": "Hf(NMe₂)₄", "r²SCAN+rVV10": 0.93, "HSE06-D3(BJ)": 0.92, "rev-vdW-DF2": 0.88, "RPBE": 0.79, "ωB97M-V": 1.03}, {"member": "HfCp(NMe₂)₃", "r²SCAN+rVV10": 0.76, "HSE06-D3(BJ)": 0.79, "rev-vdW-DF2": 0.73, "RPBE": 0.7, "ωB97M-V": 0.86}], "agreement": {"margin": 0.03, "all methods but RPBE": {"on_each_member's_sign": {"agree": 2, "disagree": 0}, "on_each_pair's_order": {"agree": 1, "disagree": 0}}, "all methods": {"on_each_member's_sign": {"agree": 2, "disagree": 0}, "on_each_pair's_order": {"agree": 1, "disagree": 0}}, "HSE06-D3(BJ) against r²SCAN+rVV10": {"on_each_member's_sign": {"agree": 2, "disagree": 0}, "on_each_pair's_order": {"agree": 1, "disagree": 0}, "mean_difference": 0.01, "mean_absolute_difference_as_percent_of_the_mean_size": 2.4, "mean_absolute_difference_in_changes_between_members_as_percent_of_their_mean_size": 23.5}, "rev-vdW-DF2 against r²SCAN+rVV10": {"on_each_member's_sign": {"agree": 2, "disagree": 0}, "on_each_pair's_order": {"agree": 1, "disagree": 0}, "mean_difference": -0.04, "mean_absolute_difference_as_percent_of_the_mean_size": 4.7, "mean_absolute_difference_in_changes_between_members_as_percent_of_their_mean_size": 11.8}, "ωB97M-V against r²SCAN+rVV10": {"on_each_member's_sign": {"agree": 2, "disagree": 0}, "on_each_pair's_order": {"agree": 1, "disagree": 0}, "mean_difference": 0.1, "mean_absolute_difference_as_percent_of_the_mean_size": 11.8, "mean_absolute_difference_in_changes_between_members_as_percent_of_their_mean_size": 0.0}, "RPBE against r²SCAN+rVV10": {"on_each_member's_sign": {"agree": 2, "disagree": 0}, "on_each_pair's_order": {"agree": 1, "disagree": 0}, "mean_difference": -0.1, "mean_absolute_difference_as_percent_of_the_mean_size": 11.8, "mean_absolute_difference_in_changes_between_members_as_percent_of_their_mean_size": 47.1}}}, {"quantity": "the largest rise on the whole way from the reactants to the products, any desorption included, in eV", "methods_and_checks": ["Plane-wave PAW DFT on slabs in the DFT code, with no zero-point terms. A learned potential proposed the structures, r²SCAN+rVV10 converged them, and any other method is a single point on those. This sort of step missed our check against measurements. Against 4 measured apparent activation energies, of silanes with silica's OH and of water with Al–CH₃, with zero-point terms added, r²SCAN+rVV10 was off by 0.27 eV on average (31% of their mean size), and too low in 2. On the same structures the error was 0.26 eV (30%) in HSE06-D3(BJ), 0.28 eV (33%) in rev-vdW-DF2, 0.48 eV (56%) in RPBE. Of 5 differences over 0.3 eV between those cases, r²SCAN+rVV10 had the right sign in 3, and was off by 0.45 eV (55%) on average. One reference was measured in supercritical CO₂, and one is our slope through two measured rates. No barrier of a metal precursor, or on a nitride, was checked. As a rough test of energies, one molecule's ligand exchanges in r²SCAN+rVV10 released this share of a whole cycle's measured heat, which includes the film's condensation: 72% for Al₂O₃. RPBE has no dispersion term, so can put a state that dispersion binds, as it does a large adsorbed molecule, far too high. The methods' agreement is therefore also counted without it."], "members": [{"member": "Hf(NMe₂)₄", "r²SCAN+rVV10": 0.93, "HSE06-D3(BJ)": 0.92, "rev-vdW-DF2": 0.88, "RPBE": 0.79, "ωB97M-V": 1.03}, {"member": "HfCp(NMe₂)₃", "r²SCAN+rVV10": 0.76, "HSE06-D3(BJ)": 0.79, "rev-vdW-DF2": 0.73, "RPBE": 1.07, "ωB97M-V": 0.86}], "agreement": {"margin": 0.03, "all methods but RPBE": {"on_each_member's_sign": {"agree": 2, "disagree": 0}, "on_each_pair's_order": {"agree": 1, "disagree": 0}}, "all methods": {"on_each_member's_sign": {"agree": 2, "disagree": 0}, "on_each_pair's_order": {"agree": 0, "disagree": 1}}, "HSE06-D3(BJ) against r²SCAN+rVV10": {"on_each_member's_sign": {"agree": 2, "disagree": 0}, "on_each_pair's_order": {"agree": 1, "disagree": 0}, "mean_difference": 0.01, "mean_absolute_difference_as_percent_of_the_mean_size": 2.4, "mean_absolute_difference_in_changes_between_members_as_percent_of_their_mean_size": 23.5}, "rev-vdW-DF2 against r²SCAN+rVV10": {"on_each_member's_sign": {"agree": 2, "disagree": 0}, "on_each_pair's_order": {"agree": 1, "disagree": 0}, "mean_difference": -0.04, "mean_absolute_difference_as_percent_of_the_mean_size": 4.7, "mean_absolute_difference_in_changes_between_members_as_percent_of_their_mean_size": 11.8}, "ωB97M-V against r²SCAN+rVV10": {"on_each_member's_sign": {"agree": 2, "disagree": 0}, "on_each_pair's_order": {"agree": 1, "disagree": 0}, "mean_difference": 0.1, "mean_absolute_difference_as_percent_of_the_mean_size": 11.8, "mean_absolute_difference_in_changes_between_members_as_percent_of_their_mean_size": 0.0}, "RPBE against r²SCAN+rVV10": {"on_each_member's_sign": {"agree": 2, "disagree": 0}, "on_each_pair's_order": {"agree": 0, "disagree": 1}, "mean_difference": 0.085, "mean_absolute_difference_as_percent_of_the_mean_size": 26.6, "mean_absolute_difference_in_changes_between_members_as_percent_of_their_mean_size": 264.7}}}, {"quantity": "the saddle's energy from the gas, in eV", "methods_and_checks": ["Plane-wave PAW DFT on slabs in the DFT code, with no zero-point terms. A learned potential proposed the structures, r²SCAN+rVV10 converged them, and any other method is a single point on those. This sort of step missed our check against measurements. Against 4 measured apparent activation energies, of silanes with silica's OH and of water with Al–CH₃, with zero-point terms added, r²SCAN+rVV10 was off by 0.27 eV on average (31% of their mean size), and too low in 2. On the same structures the error was 0.26 eV (30%) in HSE06-D3(BJ), 0.28 eV (33%) in rev-vdW-DF2, 0.48 eV (56%) in RPBE. Of 5 differences over 0.3 eV between those cases, r²SCAN+rVV10 had the right sign in 3, and was off by 0.45 eV (55%) on average. One reference was measured in supercritical CO₂, and one is our slope through two measured rates. No barrier of a metal precursor, or on a nitride, was checked. As a rough test of energies, one molecule's ligand exchanges in r²SCAN+rVV10 released this share of a whole cycle's measured heat, which includes the film's condensation: 72% for Al₂O₃. RPBE has no dispersion term, so can put a state that dispersion binds, as it does a large adsorbed molecule, far too high. The methods' agreement is therefore also counted without it."], "members": [{"member": "Hf(NMe₂)₄", "r²SCAN+rVV10": 0.19, "HSE06-D3(BJ)": 0.19, "rev-vdW-DF2": 0.22, "RPBE": 0.49, "ωB97M-V": 0.35}, {"member": "HfCp(NMe₂)₃", "r²SCAN+rVV10": 0.38, "HSE06-D3(BJ)": 0.47, "rev-vdW-DF2": 0.45, "RPBE": 1.07, "ωB97M-V": 0.49}], "agreement": {"margin": 0.03, "all methods but RPBE": {"on_each_member's_sign": {"agree": 2, "disagree": 0}, "on_each_pair's_order": {"agree": 1, "disagree": 0}}, "all methods": {"on_each_member's_sign": {"agree": 2, "disagree": 0}, "on_each_pair's_order": {"agree": 1, "disagree": 0}}, "HSE06-D3(BJ) against r²SCAN+rVV10": {"on_each_member's_sign": {"agree": 2, "disagree": 0}, "on_each_pair's_order": {"agree": 1, "disagree": 0}, "mean_difference": 0.045, "mean_absolute_difference_as_percent_of_the_mean_size": 15.8, "mean_absolute_difference_in_changes_between_members_as_percent_of_their_mean_size": 47.4}, "rev-vdW-DF2 against r²SCAN+rVV10": {"on_each_member's_sign": {"agree": 2, "disagree": 0}, "on_each_pair's_order": {"agree": 1, "disagree": 0}, "mean_difference": 0.05, "mean_absolute_difference_as_percent_of_the_mean_size": 17.5, "mean_absolute_difference_in_changes_between_members_as_percent_of_their_mean_size": 21.1}, "ωB97M-V against r²SCAN+rVV10": {"on_each_member's_sign": {"agree": 2, "disagree": 0}, "on_each_pair's_order": {"agree": 1, "disagree": 0}, "mean_difference": 0.135, "mean_absolute_difference_as_percent_of_the_mean_size": 47.4, "mean_absolute_difference_in_changes_between_members_as_percent_of_their_mean_size": 26.3}, "RPBE against r²SCAN+rVV10": {"on_each_member's_sign": {"agree": 2, "disagree": 0}, "on_each_pair's_order": {"agree": 1, "disagree": 0}, "mean_difference": 0.495, "mean_absolute_difference_as_percent_of_the_mean_size": 173.7, "mean_absolute_difference_in_changes_between_members_as_percent_of_their_mean_size": 205.3}}}, {"quantity": "the adsorption energy, in eV", "methods_and_checks": ["Plane-wave PAW DFT on slabs in the DFT code, with no zero-point terms. A learned potential proposed the structures, r²SCAN+rVV10 converged them, and any other method is a single point on those. This sort of step missed our check against measurements. Against 4 measured apparent activation energies, of silanes with silica's OH and of water with Al–CH₃, with zero-point terms added, r²SCAN+rVV10 was off by 0.27 eV on average (31% of their mean size), and too low in 2. On the same structures the error was 0.26 eV (30%) in HSE06-D3(BJ), 0.28 eV (33%) in rev-vdW-DF2, 0.48 eV (56%) in RPBE. Of 5 differences over 0.3 eV between those cases, r²SCAN+rVV10 had the right sign in 3, and was off by 0.45 eV (55%) on average. One reference was measured in supercritical CO₂, and one is our slope through two measured rates. No barrier of a metal precursor, or on a nitride, was checked. As a rough test of energies, one molecule's ligand exchanges in r²SCAN+rVV10 released this share of a whole cycle's measured heat, which includes the film's condensation: 72% for Al₂O₃. RPBE has no dispersion term, so can put a state that dispersion binds, as it does a large adsorbed molecule, far too high. The methods' agreement is therefore also counted without it."], "members": [{"member": "Hf(NMe₂)₄", "note": "In its adsorbed state a bond of the surface's own has already changed.", "r²SCAN+rVV10": -0.74, "HSE06-D3(BJ)": -0.73, "rev-vdW-DF2": -0.66, "RPBE": -0.3, "ωB97M-V": -0.68}, {"member": "HfCp(NMe₂)₃", "r²SCAN+rVV10": -0.38, "HSE06-D3(BJ)": -0.33, "rev-vdW-DF2": -0.27, "RPBE": 0.37, "ωB97M-V": -0.37}], "agreement": {"margin": 0.03, "all methods but RPBE": {"on_each_member's_sign": {"agree": 2, "disagree": 0}, "on_each_pair's_order": {"agree": 1, "disagree": 0}}, "all methods": {"on_each_member's_sign": {"agree": 1, "disagree": 1}, "on_each_pair's_order": {"agree": 1, "disagree": 0}}, "HSE06-D3(BJ) against r²SCAN+rVV10": {"on_each_member's_sign": {"agree": 2, "disagree": 0}, "on_each_pair's_order": {"agree": 1, "disagree": 0}, "mean_difference": 0.03, "mean_absolute_difference_as_percent_of_the_mean_size": 5.4, "mean_absolute_difference_in_changes_between_members_as_percent_of_their_mean_size": 11.1}, "rev-vdW-DF2 against r²SCAN+rVV10": {"on_each_member's_sign": {"agree": 2, "disagree": 0}, "on_each_pair's_order": {"agree": 1, "disagree": 0}, "mean_difference": 0.095, "mean_absolute_difference_as_percent_of_the_mean_size": 17.0, "mean_absolute_difference_in_changes_between_members_as_percent_of_their_mean_size": 8.3}, "ωB97M-V against r²SCAN+rVV10": {"on_each_member's_sign": {"agree": 2, "disagree": 0}, "on_each_pair's_order": {"agree": 1, "disagree": 0}, "mean_difference": 0.035, "mean_absolute_difference_as_percent_of_the_mean_size": 6.2, "mean_absolute_difference_in_changes_between_members_as_percent_of_their_mean_size": 13.9}, "RPBE against r²SCAN+rVV10": {"on_each_member's_sign": {"agree": 1, "disagree": 1}, "on_each_pair's_order": {"agree": 1, "disagree": 0}, "mean_difference": 0.595, "mean_absolute_difference_as_percent_of_the_mean_size": 106.2, "mean_absolute_difference_in_changes_between_members_as_percent_of_their_mean_size": 86.1}}}, {"quantity": "the reaction energy, in eV", "methods_and_checks": ["Plane-wave PAW DFT on slabs in the DFT code, with no zero-point terms. A learned potential proposed the structures, r²SCAN+rVV10 converged them, and any other method is a single point on those. This sort of step missed our check against measurements. Against 4 measured apparent activation energies, of silanes with silica's OH and of water with Al–CH₃, with zero-point terms added, r²SCAN+rVV10 was off by 0.27 eV on average (31% of their mean size), and too low in 2. On the same structures the error was 0.26 eV (30%) in HSE06-D3(BJ), 0.28 eV (33%) in rev-vdW-DF2, 0.48 eV (56%) in RPBE. Of 5 differences over 0.3 eV between those cases, r²SCAN+rVV10 had the right sign in 3, and was off by 0.45 eV (55%) on average. One reference was measured in supercritical CO₂, and one is our slope through two measured rates. No barrier of a metal precursor, or on a nitride, was checked. As a rough test of energies, one molecule's ligand exchanges in r²SCAN+rVV10 released this share of a whole cycle's measured heat, which includes the film's condensation: 72% for Al₂O₃. RPBE has no dispersion term, so can put a state that dispersion binds, as it does a large adsorbed molecule, far too high. The methods' agreement is therefore also counted without it."], "members": [{"member": "Hf(NMe₂)₄", "note": "In RPBE another of its products lies lower.", "r²SCAN+rVV10": -0.05, "HSE06-D3(BJ)": -0.05, "rev-vdW-DF2": -0.04, "RPBE": -0.38, "ωB97M-V": -0.04}, {"member": "HfCp(NMe₂)₃", "r²SCAN+rVV10": -0.15, "HSE06-D3(BJ)": -0.18, "rev-vdW-DF2": -0.17, "RPBE": -0.56, "ωB97M-V": -0.13}], "agreement": {"margin": 0.03, "all methods but RPBE": {"on_each_member's_sign": {"agree": 2, "disagree": 0}, "on_each_pair's_order": {"agree": 1, "disagree": 0}}, "all methods": {"on_each_member's_sign": {"agree": 2, "disagree": 0}, "on_each_pair's_order": {"agree": 1, "disagree": 0}}, "HSE06-D3(BJ) against r²SCAN+rVV10": {"on_each_member's_sign": {"agree": 2, "disagree": 0}, "on_each_pair's_order": {"agree": 1, "disagree": 0}, "mean_difference": -0.015, "mean_absolute_difference_as_percent_of_the_mean_size": 15.0, "mean_absolute_difference_in_changes_between_members_as_percent_of_their_mean_size": 30.0}, "rev-vdW-DF2 against r²SCAN+rVV10": {"on_each_member's_sign": {"agree": 2, "disagree": 0}, "on_each_pair's_order": {"agree": 1, "disagree": 0}, "mean_difference": -0.005, "mean_absolute_difference_as_percent_of_the_mean_size": 15.0, "mean_absolute_difference_in_changes_between_members_as_percent_of_their_mean_size": 30.0}, "ωB97M-V against r²SCAN+rVV10": {"on_each_member's_sign": {"agree": 2, "disagree": 0}, "on_each_pair's_order": {"agree": 1, "disagree": 0}, "mean_difference": 0.015, "mean_absolute_difference_as_percent_of_the_mean_size": 15.0, "mean_absolute_difference_in_changes_between_members_as_percent_of_their_mean_size": 10.0}, "RPBE against r²SCAN+rVV10": {"on_each_member's_sign": {"agree": 2, "disagree": 0}, "on_each_pair's_order": {"agree": 1, "disagree": 0}, "mean_difference": -0.37, "mean_absolute_difference_as_percent_of_the_mean_size": 370.0, "mean_absolute_difference_in_changes_between_members_as_percent_of_their_mean_size": 80.0}}}]}